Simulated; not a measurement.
{"series": "The ions of FeCl2(CO)ₙ, in the gas", "what_changes": "the number of CO ligands, n", "about": "These values are gathered from the members' own records, and the series may have further members that aren't given here. A pair of members is compared in the methods that have both. The methods disagree on it if two put it in opposite orders, each by more than any stated margin, and it's otherwise too close to tell if one is within that margin. Signs are counted likewise. A percentage is null where the mean size is within the margin. Agreement between methods doesn't show that they're right.", "quantities": [{"quantity": "the vertical ionisation energy, in eV", "methods_and_checks": ["Single points in PySCF, in a triple-zeta basis with diffuse functions (quadruple zeta for CCSD(T)), on ωB97X-D3(BJ) structures, with a shared spin–orbit shift and, unless the value is vertical, zero-point energy. A member may never have been made. The check that follows covers only the members that are marked as within it. On 24 measured vertical ionisation energies of transition metals' compounds (d⁰ and d¹⁰ halides and oxides, metallocenes and two carbonyls), ωB97M-V is off by a mean of 0.22 eV (2.3%), which passes the limit of 5% that was set beforehand, as do its trends."], "members": [{"member": "FeCl2", "ωB97M-V": 10.54, "PBE0-D3(BJ)": 10.18, "r²SCAN-D4": 9.76, "B2GP-PLYP-D3(BJ)": 10.43, "CCSD(T)": 10.26}, {"member": "FeCl2(CO)", "ωB97M-V": 9.89, "PBE0-D3(BJ)": 9.6, "r²SCAN-D4": 9.3, "B2GP-PLYP-D3(BJ)": 9.75, "CCSD(T)": 9.59}, {"member": "FeCl2(CO)2", "ωB97M-V": 9.39, "PBE0-D3(BJ)": 9.17, "r²SCAN-D4": 8.97, "B2GP-PLYP-D3(BJ)": 9.23, "CCSD(T)": 9.08}, {"member": "FeCl2(CO)3", "note": "The methods disagree on the spin of FeCl2(CO)3: the triplet is lower in r²SCAN-D4, by up to 0.37 eV. The relaxed FeCl2(CO)3 is taken as the quintet in every method. The methods disagree on the spin of FeCl2(CO)3: the singlet is lower in r²SCAN-D4, by up to 0.57 eV. The relaxed FeCl2(CO)3 is taken as the quintet in every method.", "ωB97M-V": 9.21, "PBE0-D3(BJ)": 8.94, "r²SCAN-D4": 8.71, "B2GP-PLYP-D3(BJ)": 9.03}, {"member": "FeCl2(CO)4", "ωB97M-V": 9.23, "PBE0-D3(BJ)": 8.97, "r²SCAN-D4": 8.86, "B2GP-PLYP-D3(BJ)": 9.09}], "agreement": {"margin": 0.05, "all methods": {"on_each_member's_sign": {"agree": 5, "disagree": 0}, "on_each_pair's_order": {"agree": 9, "disagree": 0, "too_close_to_tell": 1}}, "PBE0-D3(BJ) against ωB97M-V": {"on_each_member's_sign": {"agree": 5, "disagree": 0}, "on_each_pair's_order": {"agree": 9, "disagree": 0, "too_close_to_tell": 1}, "mean_difference": -0.28, "mean_absolute_difference_as_percent_of_the_mean_size": 2.9, "mean_absolute_difference_in_changes_between_members_as_percent_of_their_mean_size": 9.3}, "r²SCAN-D4 against ωB97M-V": {"on_each_member's_sign": {"agree": 5, "disagree": 0}, "on_each_pair's_order": {"agree": 9, "disagree": 0, "too_close_to_tell": 1}, "mean_difference": -0.532, "mean_absolute_difference_as_percent_of_the_mean_size": 5.5, "mean_absolute_difference_in_changes_between_members_as_percent_of_their_mean_size": 29.8}, "B2GP-PLYP-D3(BJ) against ωB97M-V": {"on_each_member's_sign": {"agree": 5, "disagree": 0}, "on_each_pair's_order": {"agree": 9, "disagree": 0, "too_close_to_tell": 1}, "mean_difference": -0.146, "mean_absolute_difference_as_percent_of_the_mean_size": 1.5, "mean_absolute_difference_in_changes_between_members_as_percent_of_their_mean_size": 4.8}, "CCSD(T) against ωB97M-V": {"on_each_member's_sign": {"agree": 3, "disagree": 0}, "on_each_pair's_order": {"agree": 3, "disagree": 0}, "mean_difference": -0.297, "mean_absolute_difference_as_percent_of_the_mean_size": 3.0, "mean_absolute_difference_in_changes_between_members_as_percent_of_their_mean_size": 2.6}}}, {"quantity": "the adiabatic ionisation energy, in eV", "methods_and_checks": ["Single points in PySCF, in a triple-zeta basis with diffuse functions (quadruple zeta for CCSD(T)), on ωB97X-D3(BJ) structures, with a shared spin–orbit shift and, unless the value is vertical, zero-point energy. A member may never have been made. Each ion has the lowest form that any start reached. Other isomers weren't searched for, and may lie lower. The check that follows covers only the members that are marked as within it. On 23 measured adiabatic ionisation energies of transition metals' compounds (small oxides, carbonyls, Cp compounds and three monofluorides), ωB97M-V is off by a mean of 0.22 eV (2.9%), which passes the limit of 5% that was set beforehand, as do its trends."], "members": [{"member": "FeCl2", "ωB97M-V": 10.37, "PBE0-D3(BJ)": 10.06, "r²SCAN-D4": 9.61, "B2GP-PLYP-D3(BJ)": 10.28, "CCSD(T)": 10.1}, {"member": "FeCl2(CO)", "ωB97M-V": 9.66, "PBE0-D3(BJ)": 9.41, "r²SCAN-D4": 9.11, "B2GP-PLYP-D3(BJ)": 9.53, "CCSD(T)": 9.38}, {"member": "FeCl2(CO)2", "note": "The methods disagree on the spin of FeCl2(CO)2⁺: the quartet is lower in r²SCAN-D4, by up to 0.03 eV. The relaxed FeCl2(CO)2⁺ is taken as the sextet in every method.", "ωB97M-V": 9.16, "PBE0-D3(BJ)": 8.97, "r²SCAN-D4": 8.8, "B2GP-PLYP-D3(BJ)": 9.01, "CCSD(T)": 8.89}, {"member": "FeCl2(CO)3", "note": "The methods disagree on the spin of FeCl2(CO)3: the triplet is lower in r²SCAN-D4, by up to 0.37 eV. The relaxed FeCl2(CO)3 is taken as the quintet in every method. The methods disagree on the spin of FeCl2(CO)3: the singlet is lower in r²SCAN-D4, by up to 0.57 eV. The relaxed FeCl2(CO)3 is taken as the quintet in every method. Its own record has more doubts.", "ωB97M-V": 8.87, "PBE0-D3(BJ)": 8.64, "r²SCAN-D4": 8.41, "B2GP-PLYP-D3(BJ)": 8.71}, {"member": "FeCl2(CO)4", "ωB97M-V": 8.96, "PBE0-D3(BJ)": 8.83, "r²SCAN-D4": 8.89, "B2GP-PLYP-D3(BJ)": 9.03}], "agreement": {"margin": 0.05, "all methods": {"on_each_member's_sign": {"agree": 5, "disagree": 0}, "on_each_pair's_order": {"agree": 9, "disagree": 1}}, "PBE0-D3(BJ) against ωB97M-V": {"on_each_member's_sign": {"agree": 5, "disagree": 0}, "on_each_pair's_order": {"agree": 10, "disagree": 0}, "mean_difference": -0.222, "mean_absolute_difference_as_percent_of_the_mean_size": 2.4, "mean_absolute_difference_in_changes_between_members_as_percent_of_their_mean_size": 11.4}, "r²SCAN-D4 against ωB97M-V": {"on_each_member's_sign": {"agree": 5, "disagree": 0}, "on_each_pair's_order": {"agree": 9, "disagree": 1}, "mean_difference": -0.44, "mean_absolute_difference_as_percent_of_the_mean_size": 4.7, "mean_absolute_difference_in_changes_between_members_as_percent_of_their_mean_size": 42.4}, "B2GP-PLYP-D3(BJ) against ωB97M-V": {"on_each_member's_sign": {"agree": 5, "disagree": 0}, "on_each_pair's_order": {"agree": 9, "disagree": 0, "too_close_to_tell": 1}, "mean_difference": -0.092, "mean_absolute_difference_as_percent_of_the_mean_size": 1.3, "mean_absolute_difference_in_changes_between_members_as_percent_of_their_mean_size": 14.1}, "CCSD(T) against ωB97M-V": {"on_each_member's_sign": {"agree": 3, "disagree": 0}, "on_each_pair's_order": {"agree": 3, "disagree": 0}, "mean_difference": -0.273, "mean_absolute_difference_as_percent_of_the_mean_size": 2.8, "mean_absolute_difference_in_changes_between_members_as_percent_of_their_mean_size": 0.8}}}, {"quantity": "the adiabatic electron affinity, in eV", "methods_and_checks": ["Single points in PySCF, in a triple-zeta basis with diffuse functions (quadruple zeta for CCSD(T)), on ωB97X-D3(BJ) structures, with a shared spin–orbit shift and, unless the value is vertical, zero-point energy. A member may never have been made. Each ion has the lowest form that any start reached. Other isomers weren't searched for, and may lie lower. The check that follows covers only the members that are marked as within it. On 36 measured adiabatic electron affinities of transition metals' compounds (mostly oxides and carbonyls, with only two halides), ωB97M-V is off by a mean of 0.20 eV (9.8%), which passes the limit of 12% that was set beforehand, as do its trends."], "members": [{"member": "FeCl2", "note": "In the reference determinant of B2GP-PLYP-D3(BJ), FeCl2⁻ is a mixture of spins (⟨S²⟩ is 4.17, against 3.75 for a pure quartet), which makes B2GP-PLYP-D3(BJ) less sure.", "ωB97M-V": 2.13, "PBE0-D3(BJ)": 1.91, "r²SCAN-D4": 2.07, "B2GP-PLYP-D3(BJ)": 1.92, "CCSD(T)": 1.96}, {"member": "FeCl2(CO)", "note": "In the reference determinant of CCSD(T), FeCl2(CO)⁻ is a mixture of spins (⟨S²⟩ is 4.19, against 3.75 for a pure quartet), which makes CCSD(T) and B2GP-PLYP-D3(BJ) less sure.", "ωB97M-V": 2.25, "PBE0-D3(BJ)": 2.44, "r²SCAN-D4": 2.79, "B2GP-PLYP-D3(BJ)": 1.99, "CCSD(T)": 2.38}, {"member": "FeCl2(CO)2", "note": "In the reference determinant of CCSD(T), FeCl2(CO)2⁻ is a mixture of spins (⟨S²⟩ is 4.16, against 3.75 for a pure quartet), which makes CCSD(T) and B2GP-PLYP-D3(BJ) less sure.", "ωB97M-V": 2.36, "PBE0-D3(BJ)": 2.6, "r²SCAN-D4": 3.01, "B2GP-PLYP-D3(BJ)": 2.61, "CCSD(T)": 2.5}, {"member": "FeCl2(CO)3", "note": "The methods disagree on the spin of FeCl2(CO)3: the triplet is lower in r²SCAN-D4, by up to 0.37 eV. The relaxed FeCl2(CO)3 is taken as the quintet in every method. The methods disagree on the spin of FeCl2(CO)3: the singlet is lower in r²SCAN-D4, by up to 0.57 eV. The relaxed FeCl2(CO)3 is taken as the quintet in every method. Its own record has more doubts.", "ωB97M-V": 2.4, "PBE0-D3(BJ)": 2.84, "B2GP-PLYP-D3(BJ)": 2.76}, {"member": "FeCl2(CO)4", "note": "ωB97M-V lies 0.33 eV outside the other functionals' range for this value, so the main value is unsure. In smaller compounds of transition metals where it did so, CCSD(T) usually lay towards the others. ", "ωB97M-V": 2.04, "PBE0-D3(BJ)": 2.36, "r²SCAN-D4": 2.43, "B2GP-PLYP-D3(BJ)": 2.64}]}, {"quantity": "the peak of the total cross section for ionisation by electrons, in Å²", "methods_and_checks": ["The binary-encounter-Bethe (BEB) model, on PySCF's Hartree–Fock orbitals with its threshold moved to DFT's ionisation energy, or on G₀W₀'s levels from ωB97X-D3(BJ). Both have core potentials beyond Ne. On 1 measured peak cross section of a transition metal's compound, BEB on Hartree–Fock's levels is off by 0.30 Å² (2.0%), but that is too few to judge."], "members": [{"member": "FeCl2", "BEB on Hartree–Fock's levels": 9.21, "BEB on G₀W₀'s levels": 10.1}, {"member": "FeCl2(CO)", "BEB on Hartree–Fock's levels": 11.5, "BEB on G₀W₀'s levels": 12.9}, {"member": "FeCl2(CO)2", "BEB on Hartree–Fock's levels": 13.8, "BEB on G₀W₀'s levels": 15.8}, {"member": "FeCl2(CO)3", "note": "The methods disagree on the spin of FeCl2(CO)3: the triplet is lower in r²SCAN-D4, by up to 0.37 eV. The relaxed FeCl2(CO)3 is taken as the quintet in every method. The methods disagree on the spin of FeCl2(CO)3: the singlet is lower in r²SCAN-D4, by up to 0.57 eV. The relaxed FeCl2(CO)3 is taken as the quintet in every method.", "BEB on Hartree–Fock's levels": 16.4, "BEB on G₀W₀'s levels": 18.9}, {"member": "FeCl2(CO)4", "BEB on Hartree–Fock's levels": 19.3, "BEB on G₀W₀'s levels": 21.9}], "agreement": {"BEB on G₀W₀'s levels against BEB on Hartree–Fock's levels": {"on_each_member's_sign": {"agree": 5, "disagree": 0}, "on_each_pair's_order": {"agree": 10, "disagree": 0}, "mean_difference": 1.88, "mean_absolute_difference_as_percent_of_the_mean_size": 13.4, "mean_absolute_difference_in_changes_between_members_as_percent_of_their_mean_size": 18.0}}}, {"quantity": "the mean static electronic polarisability, in Å³", "methods_and_checks": ["ωB97M-V without its VV10 term, in PySCF, with all electrons in x2c-TZVPPall and diffuse functions. The polarisability is the electronic part alone, from the dipole in small static fields. The check that follows covers only the members that are marked as within it. On 16 measured polarisabilities (of hydrides, halides, three metallocenes and OsO4), ωB97M-V is off by a mean of 0.31 Å³ (3.6%), which passes the limit of 6% that was set beforehand, as do its trends."], "members": [{"member": "FeCl2", "ωB97M-V": 8.04}, {"member": "FeCl2(CO)", "ωB97M-V": 10.4}, {"member": "FeCl2(CO)2", "ωB97M-V": 12.6}, {"member": "FeCl2(CO)3", "note": "The methods disagree on the spin of FeCl2(CO)3: the triplet is lower in r²SCAN-D4, by up to 0.37 eV. The relaxed FeCl2(CO)3 is taken as the quintet in every method. The methods disagree on the spin of FeCl2(CO)3: the singlet is lower in r²SCAN-D4, by up to 0.57 eV. The relaxed FeCl2(CO)3 is taken as the quintet in every method.", "ωB97M-V": 14.6}, {"member": "FeCl2(CO)4", "ωB97M-V": 16.5}]}]}